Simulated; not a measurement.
{"formula": "La2CuO4", "space_group": "I4/mmm", "property": "surface energy and band edges", "of": {"face": "(0 0 1)", "termination": "half a plane of CuO2, with La at 1.87 Å beneath it as cut"}, "method": {"name": "r²SCAN on a slab, with HSE06 for the band edges that are marked so", "program": "dft", "known_error": "Magnets with a gap are untested, and on ten faces of other crystals ionisation energies were on average 0.8 eV too low in r²SCAN and 0.4 eV off in HSE06, and up to 1.7 and 1.1 too low."}, "notes": ["The slab was started in the crystal's magnetic order, and no other was tried at the face.", "The band edges are the crystal's own, and leave out the face's states in the gap.", "The moments are sizes, for each element's outermost atoms, however deep those lie. Each is within a sphere whose radius is about 0.4 of its atom's shortest bond, so a change in that bond at the face changes the value by that alone.", "The cut leaves half of one plane on each side, and a face that ends in a whole plane can have very different values.", "The cut breaks 25.1 La–O (2.74 Å) and 12.6 Cu–O (2.00 Å) bonds per nm², for the two new faces together.", "The slab's atoms weren't shaken in DFT, so any distortion that orders the orbitals at the face may have been missed. In our tests with a U on six faces whose ions have a choice of orbitals, shaking lowered two surface energies, by 12 and 23%.", "The slab is bare and stoichiometric. A learned potential (PET-OMat) chose its cut and starting positions, from which r²SCAN relaxed it, with its middle held. A reconstruction may have been missed.", "The remaining notes are on the crystal's structure and ground state.", "r²SCAN can choose the wrong magnetic order, or give one to a crystal that really has none."], "caution": "The crystal's structure or ground state is in some doubt; see the notes after the results.", "values": {"surface_energy_J_per_m2": 1.17, "ionisation_energy_eV": 6.05, "electron_affinity_eV": 5.83, "ionisation_energy_hse06_eV": 6.92, "electron_affinity_hse06_eV": 4.68, "gap_at_face_eV": 0.09, "filled_surface_states_above_valence_top_eV": 0.13, "tensile_surface_stress_averaged_over_directions_N_per_m": -1.6, "outer_atoms_move_out_from_slab_middle_A": {"Cu": -0.04, "O": -0.35}, "moment_within_spheres_of_topmost_atoms_μB": {"Cu": 0.44}, "their_moment_within_spheres_in_the_crystal_μB": {"Cu": 0.48}}, "structure": {"cell": {"a": 3.991, "c": 12.625}, "sites": [["La", "4e", 0, 0, 0.3515], ["Cu", "2a", 0, 0, 0], ["O", "4c", 0, 0.5, 0], ["O", "4d", 0, 0.5, 0.25]], "relaxed_in": "r²SCAN", "starting_structure": "a calculated one from the Materials Project", "slab": {"atoms": 42, "thickness_A": 18.9, "surface_cell": {"a": 5.64, "b": 5.64, "gamma": 90.0}}}, "ground_state": {"method": "r²SCAN", "program": "dft", "energy_above_hull_meV_per_atom": 0, "magnetic_order": "antiferromagnetic"}, "notes_on_the_results": {"notes": ["The remaining notes are on the crystal's structure and ground state.", "Without a U, the gap in r²SCAN of a compound with moments on an open d shell can be several times too narrow."]}, "run_times": {"this_property": ["The learned potential PET-OMat, first guess at the structure, which DFT may not use (14 atoms): 9 s on 4 vCPUs (Intel Xeon).", "The learned potential PET-OMat, screening and relaxations of candidate slabs, 4 runs: from 47 s (at most 96 atoms, 1 face) to 3.5 min (at most 200 atoms, 3 faces) on 16 vCPUs, summing to 8.4 min.", "r²SCAN relaxation in a fixed cell, 6 runs (spin-polarised, cell with vacuum): from 2.5 min (28 atoms, 16 k-points, 5 steps) to 36 min (42 atoms, 49 k-points, 3 steps) on 16 vCPUs (AMD EPYC), summing to 97 min.", "r²SCAN relaxation in a fixed cell (42 atoms, 16 k-points, spin-polarised, cell with vacuum, 4 steps): 11 min on 32 vCPUs (AMD EPYC).", "r²SCAN single point, 14 runs (spin-polarised): from 36 s (14 atoms, 192 k-points) to 32 min (70 atoms, 20 k-points, cell with vacuum) on 16 vCPUs, summing to 2.1 h.", "r²SCAN single point (70 atoms, 56 k-points, spin-polarised, cell with vacuum): 11 min on 32 vCPUs (AMD EPYC).", "r²SCAN single point (14 atoms, 150 k-points, spin-polarised): 91 s on 4 vCPUs (Intel Xeon).", "r²SCAN single point with band energies, 3 runs (spin-polarised, cell with vacuum): from 14 min (84 atoms, 16 k-points, bands at 20 k-points) to 27 min (42 atoms, 100 k-points, bands at 38 k-points) on 16 vCPUs (AMD EPYC), summing to 56 min.", "r²SCAN single point with band energies, 2 runs (14 atoms, bands at 1 k-point, spin-polarised): 18 s (36 k-points) and 28 s (90 k-points) on 4 vCPUs (AMD EPYC).", "HSE06 single point with band energies (14 atoms, 36 k-points, bands at 5 k-points, spin-polarised): 3.0 min on 16 vCPUs (Intel Xeon).", "HSE06 single point, unfinished (56 atoms, 6 k-points, spin-polarised, cell with vacuum): 5.0 h on 16 vCPUs (AMD EPYC).", "HSE06 single point, with its SCF unconverged (42 atoms, 9 k-points, spin-polarised, cell with vacuum): 7.4 min on 16 vCPUs (AMD EPYC).", "HSE06 single point, 2 runs (spin-polarised, cell with vacuum): 70 min (28 atoms, 16 k-points) and 3.3 h (42 atoms, 9 k-points) on 16 vCPUs (AMD EPYC).", "r²SCAN relaxation in a fixed cell, with its SCF unconverged (42 atoms, 16 k-points, spin-polarised, cell with vacuum): 12 min on 16 vCPUs (AMD EPYC).", "Together these used 246 vCPU-hours.", "These runs were for 3 cuts of its faces together."]}}